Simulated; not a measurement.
{"formula": "Cs3PaCl7", "space_group": "Cm", "property": "orbital make-up of the electronic states", "method": {"name": "r²SCAN+rVV10, with Löwdin's projections of the states", "program": "our DFT code", "known_error": "In our tests on 61 crystals, our DFT code and VASP agreed within 0.05 eV on a centre and 1 point on a share nine times in ten, but another choice of orbitals often changes a share by 10 to 60% of itself, and typically moves a centre by 0.1 eV, or by 0.3 for an early metal's d and 0.7 for a metal's p."}, "notes": ["Our DFT code projects the states on free atoms' orbitals, made orthogonal by Löwdin's method, and our own script averages over energy, so counts and shares are approximate.", "A shell's centre is the mean energy of the middle 80% of its filled states, over all its element's atoms, and its marks are the means around their 10% and 90% points. Its count includes its share of the bonds, so a formally empty shell has one too.", "Energies are from the valence-band top, and states are counted down to −12 eV, or −17 for Cs 5p, Pa 6d and Cl 3p. A shell may have gaps between its marks, so its centre is a mean and needn't be a level. Weight in a distant band can pull a mark far out, and the centre too.", "In reality the 5f states of Pa are much changed by spin–orbit coupling and by correlation, which are left out, so their figures are only a rough guide.", "The shares of the highest filled and the lowest empty state are means over any states that are degenerate with them. Those within 0.3 eV can differ, since a flatter band nearby can outweigh that state.", "The rest of the states lies in shells that aren't named, such as most elements' outer s, or in no orbital, as between the atoms. Most metals' empty p shells aren't projected on, so their neighbours' counts and shares take in part of that weight.", "The empty d shell of Cs isn't projected on, so the other atoms' shares take in part of that weight.", "The d shell of Pa is wide enough to take in part of the neighbours' states, so its weight in the filled states can be too high.", "These states are calculated without spin–orbit coupling, which would split Cs 5p.", "The remaining notes are on the crystal's structure and ground state.", "Few compounds of Pa have been made, so a missing competing phase is likelier than usual.", "A partly filled 5f shell has several states in r²SCAN, and a calculation can end in one that is up to 0.1 eV per atom above the lowest, with another gap and another ranking of the magnetic orders.", "r²SCAN puts the filled 5f levels of protactinium too high and the empty ones too low, so the real gap may be much wider than r²SCAN's, as it was by 1.5 to 2 eV in our tests of three dioxides.", "With spin–orbit coupling a gap in r²SCAN+rVV10 is usually too narrow, so it needn't be nearer the real one than the gap without.", "r²SCAN+rVV10 can choose the wrong magnetic order, or give one to a crystal that really has none."], "caution": "The crystal's structure or ground state is in some doubt; see the notes after the results.", "values": {"filled_shells": {"Cs 5p": {"electrons_per_atom": 6.0, "centre_eV": -8.68, "lower_mark_eV": -8.8, "upper_mark_eV": -8.4}, "Pa 6d": {"electrons_per_atom": 2.1, "centre_eV": null, "lower_mark_eV": null, "upper_mark_eV": -4.3}, "Pa 5f": {"electrons_per_atom": 1.8, "centre_eV": -1.55, "lower_mark_eV": -3.9, "upper_mark_eV": 0.0}, "Cl 3p": {"electrons_per_atom": 5.5, "centre_eV": -3.73, "lower_mark_eV": -4.8, "upper_mark_eV": -2.7}}, "shares_within_0.3_eV_of_the_valence_band_top_percent": {"Pa 5f": 96, "Cl 3p": 3, "the rest": 1}, "shares_within_0.3_eV_of_the_conduction_band_bottom_percent": {"Pa 5f": 89, "Cl 3p": 8, "Pa 6d": 1, "the rest": 3}, "shares_of_the_highest_filled_state_percent": {"Pa 5f": 96, "Cl 3p": 3, "the rest": 1}, "shares_of_the_lowest_empty_state_percent": {"Pa 5f": 90, "Cl 3p": 6, "Pa 6d": 1, "the rest": 3}, "other_spins_edge_below_the_valence_band_top_eV": 2.23, "other_spins_edge_above_the_conduction_band_bottom_eV": 0.46, "top_and_bottom_have_opposite_spins": false}, "structure": {"cell": {"a": 11.528, "b": 10.3, "c": 8.771, "beta": 128.23}, "sites": [["Cs", "2a", 0, 0, 0], ["Cs", "4b", 0.0182, 0.2769, 0.5967], ["Pa", "2a", 0.5595, 0, 0.1457], ["Cl", "2a", 0.371, 0, 0.2282], ["Cl", "2a", 0.7139, 0, 1.0114], ["Cl", "2a", 0.841, 0, 0.5183], ["Cl", "4b", 0.1255, 0.2549, 0.3048], ["Cl", "4b", 0.3761, 0.1639, 0.8439]], "relaxed_in": "r²SCAN+rVV10", "starting_structure": "a calculated one from the Alexandria database"}, "ground_state": {"method": "r²SCAN+rVV10", "program": "our DFT code", "energy_above_hull_meV_per_atom": 71, "magnetic_order": "ferromagnetic", "kind_of_order_is_decided_in_this_method": false}, "notes_on_the_results": {"notes": ["Part of Pa 6d lies far down, among the s bands, which pull its lower mark down to −16.0 eV, and can pull its centre too, which comes out at −6.72 eV, so neither is given as a value.", "The highest energy at which Cs 5p holds most of the states is −8.51 eV, and the next band begins 3.25 eV above that.", "The remaining notes are on the crystal's structure and ground state.", "The ground state's moments on protactinium are the spins alone, without the orbital moments that spin–orbit coupling brings. The real moments on protactinium, and their order, may be quite different, or they may vanish.", "The magnetic order is undecided, since the lowest states are too close to rank with confidence. The spins lie 7.7 Å or more apart and hardly couple, so they would be paramagnetic at all but the lowest temperatures."]}, "run_times": {"this_property": ["Our DFT code, r²SCAN+rVV10 single point with density of states (11 atoms, 4×4×4 k-mesh, 9×9×9 k-mesh for the density of states, spin-polarised): 1.7 min on 16 vCPUs (AMD EPYC)."]}}